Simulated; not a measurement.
{"formula": "Mg2InGa2", "space_group": "P4/mbm", "property": "surface energy and work function", "of": {"face": "(1 0 0)", "terminations": ["In, with Ga at 0.93 Å beneath it as cut", "Ga, with Mg at 0.52 Å beneath it as cut"]}, "method": {"name": "r²SCAN on a slab", "program": "dft", "known_error": "In our r²SCAN tests, work functions were 0.2 eV too low on average and up to 0.7 (37 faces of 16 crystals), and five elements' mean surface energies within 21% of measurement; compounds' are untested."}, "notes": ["The surface stress is rough: in our test on one face of a metal, it went from 0.8 to 1.9 N/m with the mesh and the thickness.", "The cut breaks 15.8 Mg–Ga (2.90 Å), 15.8 Mg–In (3.32 Å), 7.9 In–Ga (3.19 Å) and 3.9 Ga–Ga (2.62 Å) bonds per nm², for the two new faces together.", "The slab's two sides differ, so its energy and stress are their means, and any pair of numbers is in the order of the terminations.", "The slab is bare and stoichiometric. A learned potential (PET-OMat) chose its cut and starting positions, from which r²SCAN relaxed it, with its middle held. A reconstruction may have been missed, and no other thickness was tried."], "caution": "Some of these results are doubtful; see the notes after them.", "values": {"mean_surface_energy_J_per_m2": 0.62, "work_function_eV": [4.11, 3.9], "mean_tensile_surface_stress_averaged_over_directions_N_per_m": 0.8, "outer_atoms_move_out_from_slab_middle_A": [{"In": -0.25}, {"Ga": -0.13}]}, "structure": {"cell": {"a": 7.964, "c": 3.18}, "sites": [["Mg", "4g", 0.1817, 0.6817, 0], ["In", "2b", 0, 0, 0.5], ["Ga", "4h", 0.3838, 0.8838, 0.5]], "relaxed_in": "r²SCAN", "starting_structure": "a calculated one from the Alexandria database", "slab": {"atoms": 20, "thickness_A": 15.9, "surface_cell": {"a": 3.18, "b": 7.96, "gamma": 90.0}}}, "ground_state": {"method": "r²SCAN", "program": "dft", "energy_above_hull_meV_per_atom": 66, "magnetic_order": "none"}, "notes_on_the_results": {"notes": ["The final run, on a finer mesh than the relaxation's, leaves forces of up to 0.15 eV/Å, so the moves are rough.", "Another cut of this face gives 0.61 J/m²."]}, "run_times": {"this_property": ["The learned potential PET-OMat, first guess at the structure, which DFT may not use (10 atoms): 8 s on 4 vCPUs (AMD EPYC).", "The learned potential PET-OMat, screening and relaxations of candidate slabs, 3 runs (at most 112 atoms): from 46 s (1 face) to 4.9 min (9 faces) on 16 vCPUs, summing to 7.4 min.", "r²SCAN relaxation in a fixed cell, 6 runs (cell with vacuum): from 22 s (20 atoms, 60 k-points, 4 steps) to 2.4 min (60 atoms, 24 k-points, 7 steps) on 16 vCPUs, summing to 7.7 min.", "r²SCAN single point, 11 runs: from 19 s (10 atoms, 1,020 k-points) to 2.3 min (40 atoms, 68 k-points, cell with vacuum) on 16 vCPUs, summing to 13 min.", "Together these used 7.6 vCPU-hours.", "These runs were for 6 cuts of its faces together."]}}